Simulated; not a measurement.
{"formula": "Na3AmCl6", "space_group": "R3", "property": "relaxed structure and formation energy", "method": {"name": "r²SCAN+rVV10", "program": "dft", "known_error": "On compounds of Pa to Cm in our tests, with or without rVV10, it missed over 50 measured formation enthalpies by 0.07 to 0.08 eV per atom and 147 volumes by 2.2% on average."}, "notes": ["DFT took every step of the relaxation. No distortion of lower symmetry was looked for, except any that an order of spins or orbitals brings, so the crystal may be unstable against one.", "The values with spin–orbit coupling rest on a further run, with no atom moved and the spins started along c. All the others leave it out. With Pa to Cm we haven't tested the coupling's effect on the formation energy against measurement, and it can differ much between functionals and between programs.", "The hull is built from a list of measured and predicted phases of these elements, in the same method. Most of those were relaxed by a learned potential and then loosely by DFT, which in a few left the potential's cell as it was.", "In our tests the cohesive energies of Th to Cm missed by up to 1 eV per atom.", "The density takes Am's mass number as 243.", "A label such as Na1 counts that element's sites, in the structure's order.", "The formation energy is relative to bcc Na, double hcp Am (antiferromagnetic in r²SCAN+rVV10, unlike the real metal) and Cl₂ molecules.", "Nearly all the compounds of Am from which the hull is built are copies of like elements' compounds, so a missing competing phase is likelier than usual.", "A partly filled 5f shell has several states in r²SCAN, and a calculation can end in one that is up to 0.1 eV per atom above the lowest, with another gap and another ranking of the magnetic orders. In our tests against measurement, r²SCAN bound trivalent americium too weakly, by about 0.8 eV for each Am atom, and tetravalent by 0.4. So it can make americium divalent where it really isn't.", "The moments on americium are the spins alone, without the orbital moment. In trivalent americium, the usual kind, the orbital moment cancels the spin, so americium may really have no moment.", "Americium has no stable isotope, so this crystal is radioactive.", "Its two gaps alone don't show whether spin–orbit coupling has inverted the bands.", "With spin–orbit coupling a gap in r²SCAN+rVV10 is usually too narrow, unless the bands are inverted, so it needn't be nearer the real one than the gap without.", "r²SCAN+rVV10 can choose the wrong magnetic order, or give one to a crystal that really has none."], "caution": "Some of these results are doubtful; see the notes after them.", "values": {"formation_energy_eV_per_atom": -2.218, "energy_above_hull_meV_per_atom": 31, "cohesive_energy_eV_per_atom": 3.61, "band_gap_eV": 0.71, "gap_is_direct": false, "least_direct_gap_eV": 0.74, "density_g_per_cm3": 3.34, "volume_Å3_per_atom": 26.07, "magnetic_order": "ferromagnetic", "kind_of_order_is_decided_in_this_method": false, "net_moment_μB_per_formula_unit": 6.0, "formation_energy_with_spin_orbit_eV_per_atom": -2.228, "band_gap_with_spin_orbit_eV": 0.43, "dimensions_of_bonding": 3, "is_polar": true, "nearest_neighbours_Å": {"Am–Cl": 2.71, "Na–Cl": 2.73}, "neighbours": {"Na1": "6 Cl (3 at 2.73 and 3 at 2.84 Å) [NaCl₆ octahedron, angles 82 to 100°]", "Na2": "6 Cl (3 at 2.74 and 3 at 2.85 Å) [NaCl₆ octahedron, angles 81 to 100°]", "Na3": "6 Cl (3 at 2.73 and 3 at 2.87 Å) [NaCl₆ octahedron, angles 78 to 103°]", "Am": "6 Cl (3 at 2.71 and 3 at 2.73 Å) [AmCl₆ octahedron, angles 83 to 97°]", "Cl1": "1 Am at 2.71 Å and 3 Na (1 at 2.73, 1 at 2.84 and 1 at 2.85 Å)", "Cl2": "3 Na (1 at 2.73, 1 at 2.74 and 1 at 2.87 Å) and 1 Am at 2.73 Å"}, "shortest_distances_of_other_pairs_Å": {"Na–Am": 3.71, "Na–Na": 3.73}, "lowest_mixture_of_other_formulas": [{"formula": "NaCl", "space_group": "Fm-3m", "share_of_atoms": 0.6, "formation_energy_eV_per_atom": -2.147, "structure_is_from": "the Materials Project"}, {"formula": "AmCl3", "space_group": "P6_3/m", "share_of_atoms": 0.4, "formation_energy_eV_per_atom": -2.402}], "energy_above_that_mixture_meV_per_atom": 31}, "structure": {"cell": {"a": 6.931, "c": 18.804}, "sites": [["Na", "3a", 0, 0, 0], ["Na", "3a", 0, 0, 0.1984], ["Na", "3a", 0, 0, 0.4951], ["Am", "3a", 0, 0, 0.6925], ["Cl", "9b", 0.0306, 0.3507, 0.7655], ["Cl", "9b", 0.0305, 0.6651, 0.2658]], "relaxed_in": "r²SCAN+rVV10", "before_relaxation": {"source": "a guess, made by putting other elements into another crystal's structure, with its cell estimated from like compounds, by learned potentials and a fit to DFT's volumes", "space_group": "R3", "cell": {"a": 7.032, "c": 18.993}, "sites": [["Na", "3a", 0, 0, 0], ["Na", "3a", 0, 0, 0.2007], ["Na", "3a", 0, 0, 0.4946], ["Am", "3a", 0, 0, 0.6941], ["Cl", "9b", 0.0322, 0.3446, 0.7656], ["Cl", "9b", 0.0373, 0.6681, 0.2688]]}}, "notes_on_the_results": {"notes": ["The lowest orders that were compared lie within 1 meV per magnetic atom of each other, so in this method the crystal would order only below about 10 K, if at all, unless other pairs of spins couple more strongly.", "Through its 6 Cl, Na1 shares a face with 1 Na, edges with 3 Am, and corners with 9 Na (Na–Cl–Na 120 to 133°). Through its 6 Cl, Na2 shares a face with 1 Na, edges with 3 Na, and corners with 3 Na (Na–Cl–Na 120°) and 6 Am. Through its 6 Cl, Na3 shares a face with 1 Am, edges with 3 Na, and corners with 6 Na (Na–Cl–Na 129 to 133°) and 3 Am. Through its 6 Cl, Am shares a face with 1 Na, edges with 3 Na, and corners with 9 Na.", "Another structure of this formula, one built by analogy with a form of Na₃YCl₆, in space group P2_1/c, lies 7 meV per atom above the crystal.", "The relaxed crystal is itself among the listed phases, one built by analogy with a form of Na₃SmCl₆.", "The magnetic order is undecided, since the lowest states are too close to rank with confidence.", "A distortion to a lower symmetry strains the crystal by up to 1.3% and shifts atoms by up to 0.04 Å, which is averaged out in the structure that is given.", "The band gap is indirect, from Γ to the zone-boundary point k = (0, 0.5, 1). Both edges of the gap belong to the majority spin. The least direct gap within one spin lies at a point near k = (0.12, 0.21, 0.35). r²SCAN puts the filled 5f levels of americium too high and the empty ones too low, so the real gap may be much wider than r²SCAN's, as it was by 1.5 to 2 eV in our tests of three dioxides. Here k is in the reciprocal axes of the conventional cell."]}, "run_times": {"relaxation_and_ground_state": ["r²SCAN+rVV10 single point, 3 runs (10 atoms, spin-polarised): from 27 s (4×4×4 k-mesh, light settings) to 70 s (50 k-points) on 4 vCPUs (AMD EPYC), summing to 2.2 min.", "r²SCAN+rVV10 single point, 23 runs (spin-polarised): from 9 s (10 atoms, 108 k-points, light settings) to 4.9 min (20 atoms, 100 k-points) on 16 vCPUs, summing to 25 min.", "r²SCAN+rVV10 single point (20 atoms, 100 k-points, spin-polarised): 11 min on 32 vCPUs (Intel Xeon).", "r²SCAN+rVV10 relaxation, 4 runs (spin-polarised): from 85 s (10 atoms, 162 k-points, 7 steps) to 10 min (10 atoms, 100 k-points, 13 steps) on 16 vCPUs, summing to 30 min.", "r²SCAN+rVV10 single point, with its SCF unconverged (20 atoms, 100 k-points, spin-polarised): 18 min on 16 vCPUs (Intel Xeon).", "r²SCAN+rVV10 single point with band energies, 3 runs (10 atoms, spin-polarised): from 85 s (168 k-points, bands at 60 k-points) to 3.1 min (168 k-points, bands at 261 k-points) on 16 vCPUs, summing to 6.5 min.", "r²SCAN+rVV10+SOC single point with band energies, 2 runs (10 atoms, 48 k-points): 8.5 min (bands at 21 k-points) and 14 min (with a search for the band edges over many further k-points) on 16 vCPUs (Intel Xeon).", "Together these used 33 vCPU-hours."]}}